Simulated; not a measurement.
{"formula": "Nd3Ga5O12", "space_group": "Ia-3d", "property": "band gap under pressure", "method": {"name": "r²SCAN, from cells of slightly less and more volume with the shape and atoms relaxed, at 0 K", "program": "our DFT code", "known_error": "In our tests of r²SCAN on nine mostly stiff crystals without moments, the gap's dE/d ln V was on average 1.0 eV from the measured one and its dE/dP 7 meV per GPa, though a soft crystal's error per GPa can be many times that; none of those tests used our PAW files with 4f in the core."}, "notes": ["With 4f held in the core, the band edges are those of the other electrons, and the real crystal may have a 4f level between them.", "The remaining notes are on the crystal's structure and ground state.", "Nd is calculated as trivalent, with its 4f electrons held in the core, so their moment and levels are left out. Its PAW file is pslibrary's, regenerated with an added f projector that was set by agreement with VASP.", "The gap in r²SCAN is usually too narrow, but the 4f levels that are left out, above all Pr's and Tb's, can really lie inside a wide gap, and make the real one narrower still."], "values": {"gap_slope_with_pressure_meV_per_GPa": 34.9, "gap_slope_with_log_volume_eV": -5.94, "least_direct_gap_slope_with_log_volume_eV": -5.94, "hydrostatic_bulk_modulus_GPa": 170}, "measured": ["Measured: bulk modulus 166.97 GPa (garnet, cubic, 293 K, adiabatic, from single-crystal elastic constants, ultrasonic pulse)."], "structure": {"cell": {"a": 12.53}, "sites": [["Nd", "24c", 0.125, 0, 0.25], ["Ga", "16a", 0, 0, 0], ["Ga", "24d", 0.375, 0, 0.25], ["O", "96h", 0.0304, 0.0519, 0.6483]], "relaxed_in": "r²SCAN", "starting_structure": "a calculated one from the Materials Project"}, "ground_state": {"method": "r²SCAN", "program": "our DFT code", "energy_above_hull_meV_per_atom": 0, "band_gap_eV": 3.88, "magnetic_order_without_4f_moments": "none"}, "notes_on_the_results": {"notes": ["With 2% less and more volume (steps of 0.02 in ln V), and the shape and atoms relaxed, the pressure changes by +3.56 and −3.25 GPa, which is a bulk modulus of 170 GPa.", "The r²SCAN gap changes by +118 meV when squeezed and by −120 meV when stretched, so dE/d ln V is −5.94 eV and dE/dP is 34.9 meV per GPa.", "The gap stays direct, so the least direct gap has nearly the same slope."]}, "run_times": {"this_property": ["Our DFT code, r²SCAN relaxation in a fixed cell, 3 runs (80 atoms, 4×4×4 k-mesh): from 31 s (2 steps) to 1.7 min (4 steps) on 16 vCPUs, summing to 2.9 min.", "Our DFT code, r²SCAN single point with band energies, 3 runs (80 atoms, 3×3×3 k-mesh, bands at 16 k-points): 40 to 58 s each on 16 vCPUs (Intel Xeon), summing to 2.6 min.", "Together these used 88 vCPU-minutes."]}}